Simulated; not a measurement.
{"formula": "YNi4In", "space_group": "Cmmm", "property": "relaxed structure and formation energy", "method": {"name": "r²SCAN", "program": "dft", "known_error": "On alloys and other crystals with few anions or none in our tests, it missed measured formation enthalpies by 0.05 eV per atom and volumes by 1.5% on average. Its competing phases and elements may have used any of our builds. Put on one zero, their energies agreed within 0.13 meV per atom in nine of ten, but about one magnetic run in fifty ended in another state."}, "notes": ["A learned potential took the relaxation's first steps, and DFT finished it. No distortion of lower symmetry was looked for, except any that an order of spins or orbitals brings, so the crystal may be unstable against one.", "The hull is built from a list of measured and predicted phases of these elements, in the same method. Most of those were relaxed by a learned potential and then loosely by DFT, which in a few left the potential's cell as it was.", "In our tests the cohesive energies of 22 transition metals missed by 0.4 eV per atom on average, and a compound carries its elements' errors in proportion.", "The states at the Fermi level are averaged over about 0.1 eV.", "A label such as Ni1 counts that element's sites, in the structure's order.", "The formation energy is relative to hcp Y (ferromagnetic in r²SCAN, unlike the real metal; the moments lower that metal by about 40 meV per Y atom), ferromagnetic fcc Ni and tetragonal In."], "structure": {"cell": {"a": 4.957, "b": 8.932, "c": 4.066}, "sites": [["Y", "2a", 0, 0, 0], ["Ni", "4f", 0.25, 0.25, 0.5], ["Ni", "4i", 0, 0.3105, 0], ["In", "2c", 0.5, 0, 0.5]], "relaxed_in": "r²SCAN", "before_relaxation": {"source": "a guess, made by putting other elements into a known structure and scaling its cell", "space_group": "Cmmm", "cell": {"a": 5.194, "b": 8.519, "c": 4.06}, "sites": [["Y", "2a", 0, 0, 0], ["Ni", "4f", 0.25, 0.25, 0.5], ["Ni", "4i", 0, 0.3306, 0], ["In", "2c", 0.5, 0, 0.5]]}}, "values": {"formation_energy_eV_per_atom": -0.308, "energy_above_hull_meV_per_atom": 54, "cohesive_energy_eV_per_atom": 4.5, "band_gap_eV": 0.0, "states_at_fermi_level_per_eV_per_atom": 0.63, "unenhanced_sommerfeld_coefficient_mJ_per_K2_per_mol_of_atoms": 1.49, "density_g_per_cm3": 8.09, "volume_Å3_per_atom": 15.0, "magnetic_order": "none", "dimensions_of_bonding": 3, "is_polar": false, "nearest_neighbours_Å": {"Ni–Ni": 2.44, "Ni–In": 2.55, "Y–Ni": 2.77}, "neighbours": {"Y": "14 Ni (2 at 2.77, 4 at 3.00 and 8 at 3.26 Å) and 4 In at 3.21 Å", "Ni1": "6 Ni (4 at 2.44 and 2 at 2.48 Å), 2 In at 2.55 Å and 4 Y at 3.26 Å [icosahedron]", "Ni2": "6 Ni (4 at 2.44 and 2 at 2.70 Å), 2 In at 2.65 Å and 3 Y (1 at 2.77 and 2 at 3.00 Å)", "In": "8 Ni (4 at 2.55 and 4 at 2.65 Å) and 4 Y at 3.21 Å"}, "lowest_mixture_of_other_formulas": [{"formula": "YNi5In", "space_group": "P6_3/mmc", "share_of_atoms": 0.778, "formation_energy_eV_per_atom": -0.307, "structure_is_by_analogy": true}, {"formula": "YNi2In", "space_group": "Pmma", "share_of_atoms": 0.222, "formation_energy_eV_per_atom": -0.466, "structure_is_by_analogy": true}], "energy_above_that_mixture_meV_per_atom": 35}, "notes_on_the_results": {"notes": ["The crystal lies 54 meV per atom above another structure of this formula, one built by analogy with a form of HoNi₄In, in space group F-43m. That structure has a formation energy of −0.362 eV per atom and 14.2 Å³ per atom, and is listed with 6 atoms in its primitive cell. On its own mesh of k-points, that structure's gap is zero in r²SCAN.", "No lower state came from starting with parallel or opposed spins."]}, "run_times": {"relaxation_and_ground_state": ["The learned potential PET-OMat, first guess at the structure, which DFT may not use (6 atoms): 9 s on 4 vCPUs (AMD EPYC).", "r²SCAN single point, 10 runs: from 9 s (6 atoms, 360 k-points, light settings) to 61 s (12 atoms, 180 k-points, spin-polarised, light settings) on 4 vCPUs (Intel Xeon), summing to 4.5 min.", "r²SCAN single point (12 atoms, 180 k-points, spin-polarised, light settings): 15 s on 16 vCPUs (Intel Xeon).", "r²SCAN relaxation (6 atoms, 420 k-points, 7 steps): 31 s on 4 vCPUs (Intel Xeon).", "r²SCAN single point with band energies (6 atoms, 504 k-points, bands at 393 k-points): 10 s on 16 vCPUs (Intel Xeon).", "Together these used 27 vCPU-minutes."]}}